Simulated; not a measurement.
{"subject": "Diffusion of one S adatom on bare RuAl(110)", "series": ["Adatoms on bare RuAl(110), in which the adatom changes", "S adatoms on bare faces of compounds and semiconductors, in which the substrate changes"], "substrate": "The cell has Al₃₂Ru₃₂ and one adatom, in 11.91 × 10.31 Å at 125°, and is 21.8 Å high. The slab was cut from the bulk crystal, with 4 atomic layers. The lowest 2 are held at the bulk's places. Its lattice constants are r²SCAN+rVV10's. In r²SCAN+rVV10 this slab is slightly lower with weak magnetic moments, which may be an artefact of the functional. The clean slab was relaxed in each semilocal method, also from one random shake, which found nothing lower by over 0.02 eV.", "method": {"rev-vdW-DF2": "Plane-wave PAW in the DFT code, with a cutoff of 420 eV (the middle of a smooth one), 3 × 3 k-points centred on Γ, Gaussian smearing of 0.15 eV extrapolated to zero, and a dipole correction. Sites and saddles were run without spin, unless a test of each found a lower magnetic state. Each site and saddle is converged to 0.03 eV/Å on DFT's own forces, and each saddle's DFT curvature along its path is negative or nearly zero, unless a doubt says otherwise. Forces had an SCF tolerance of 1e-6 eV an atom, which is looser than the default. Each energy had the default, and the program's search for lower electronic states. In a magnetic slab that search keeps the order of the slab's moments.", "r²SCAN+rVV10": "Converged in the same way in the same cell, with a cutoff of 450 eV. Its points began at rev-vdW-DF2's, and it had no search of its own for other sites or paths.", "RPBE": "Converged in the same way in the same cell, with a cutoff of 420 eV. Its points began at rev-vdW-DF2's, and it had no search of its own for other sites or paths.", "search": "The learned potential PET-MAD-S v1.6.0, corrected to this case's 12 rev-vdW-DF2 points, proposed the structures. From 9 unlike places it found 2 sites and traced 4 paths between sites. Exchange with the surface's atoms isn't covered. Every energy here is DFT's, but which sites a saddle joins, and the stability of each point in other directions, rest on that corrected potential.", "left_out": "The energies have no zero-point or thermal part, and no spin–orbit coupling. The cell is neutral, and the surface has no defects but those named."}, "known_errors": ["Against 87 measured barriers on flat faces, mostly of metals, r²SCAN+rVV10's median error is 26% (0.08 eV), more often too high than too low, which misses our mark of 20%. Between cases that share an adatom or a substrate and differ by over 0.1 eV, it has the right order in 169 of 186 pairs, with a mean error of 47% of the mean difference. The measurements have errors too, and those of different laboratories sometimes differ severalfold. Only 9 of them aren't on metals (Ge(001), Si(001), TiO2(110), graphene), and there the median error is 31% (0.09 eV), or 26% in PBEsol.", "Against 26 measured adsorption energies of metal atoms, nearly all on metals, r²SCAN+rVV10's median error is 26% (0.53 eV; always guessing the measured median gives 15%), and it binds too strongly in 21. That misses our mark of 10%.", "A harder search from other starts, begun on another potential, was made for 19 random cases of this sort (4 slower ones, on the less symmetric faces above all, had not ended, and may do worse). It changed 1 of 18 barriers by over 0.03 eV (+0.12 eV), and 3 more had a value in only one of the searches. Rearranged structures are only met by chance, and it met one over 0.1 eV below the usual search's lowest in 4 of those cases. In one its lowest site was 0.1 eV (3%) lower.", "Thicker or wider slabs of this sort weren't tried with an adatom."], "meanings": "An adsorption energy is from the clean slab and the free atom, and is negative where the atom binds. A barrier for hopping is the highest saddle on the lowest route that was found from the adatom's lowest site to a copy of it, less that site's energy. A structure counts as rearranged, and not as a site, if an atom of the slab has left its place, or if the adatom lies over 2 Å below where it would touch the slab from above (by covalent radii).", "doubts": ["Some of these results are doubtful; see the notes after them."], "energies_eV": {"barrier for hopping, in the easiest direction": {"rev-vdW-DF2": 0.703, "r²SCAN+rVV10": 0.729, "RPBE": 0.68}, "adsorption energy": {"rev-vdW-DF2": -5.375, "r²SCAN+rVV10": -5.477, "RPBE": -4.778}}, "agreement_between_methods": ["The barrier for hopping spans 0.049 eV among these 3 methods, or 7% of their mean size.", "The adsorption energy spans 0.699 eV among these 3 methods, or 13% of their mean size.", "They agree on the sign of each energy that more than one of them gives."], "rates_per_second": {"about": "At 25, 100, 250 and 400 °C, for crossing one copy of that saddle from the site that its barrier counts from, by transition-state theory with no tunnelling or recrossing. Every method takes rev-vdW-DF2's prefactors, which treat the adatom alone, on a held slab, as a quantum harmonic oscillator. The prefactors haven't been checked against measurements, and an error of 0.1 eV in a barrier changes a rate 49-fold at 25 °C and 5.6-fold at 400 °C.", "hopping, in the easiest direction": {"prefactor": "4.2e12, 4.1e12, 4.1e12, 4.1e12 (from vibrations of 3.5, 7.8 and 9.7 THz at the site, and 6.6 and 9.8 THz across the saddle)", "rev-vdW-DF2": "5.5e0, 1.3e3, 6.9e5, 2.2e7", "r²SCAN+rVV10": "2.0e0, 5.9e2, 3.9e5, 1.4e7", "RPBE": "1.3e1, 2.7e3, 1.2e6, 3.3e7", "fastest_over_slowest": "6.7, 4.6, 3, 2.3"}}, "routes_in_rev-vdW-DF2": {"barrier for hopping, in the easiest direction": "Routes of this height span the whole plane. On the corrected potential one of them has 1 move, of 3.0 Å, and advances by (3.0, 0.0) Å."}, "sites_and_saddles_in_rev-vdW-DF2": {"lowest site": {"nearest_neighbours_A": "2 Ru at 2.29, 1 Al at 2.39", "height_over_the_clean_slab's_outermost_atom_A": 1.67, "most_displaced_atom_of_the_slab": "Al, by 0.11 Å", "adatom's_Bader_charge_e": -0.75, "adatom's_Hirshfeld_moment_muB": 0.0, "change_in_the_work_function_eV": 0.14, "atoms_around_the_adatom_A": "S 0.00 0.00 0.00; Ru -1.53 -0.50 -1.62; Ru 1.53 -0.50 -1.62; Al 0.00 1.72 -1.66; Al 0.00 -2.61 -1.69; Al 0.00 -0.49 -3.77; Al -2.99 1.66 -1.67; Al 2.99 1.66 -1.67"}, "saddle of the hop": {"energy_over_the_lowest_site_eV": 0.703, "nearest_neighbours_A": "1 Al at 2.27, 1 Ru at 2.28", "height_over_the_clean_slab's_outermost_atom_A": 1.75, "most_displaced_atom_of_the_slab": "Al, by 0.19 Å", "adatom's_Bader_charge_e": -0.91, "adatom's_Hirshfeld_moment_muB": 0.0, "change_in_the_work_function_eV": 0.19, "adatom's_rough_share_of_the_motion_along_the_path": 0.86, "atoms_around_the_adatom_A": "S 0.00 0.00 0.00; Al 0.95 0.97 -1.82; Ru -0.66 -1.33 -1.73; Al -2.07 0.86 -1.70; Ru 2.32 -1.28 -1.71; Ru -0.61 3.01 -1.79; Al 0.87 -3.42 -1.80; Ru -0.61 0.79 -3.84; Al 0.88 -1.32 -3.85; Ru -3.54 -1.29 -1.80"}, "other site 1": {"energy_over_the_lowest_site_eV": 0.189, "nearest_neighbours_A": "2 Al at 2.32, 2 Ru at 2.53", "height_over_the_clean_slab's_outermost_atom_A": 1.57, "most_displaced_atom_of_the_slab": "Al, by 0.19 Å", "adatom's_Bader_charge_e": -1.08, "adatom's_Hirshfeld_moment_muB": 0.0, "change_in_the_work_function_eV": 0.13, "atoms_around_the_adatom_A": "S 0.00 0.00 0.00; Al -1.68 0.00 -1.59; Al 1.68 0.00 -1.59; Ru 0.00 2.01 -1.53; Ru 0.00 -2.01 -1.53; Ru 0.00 0.00 -3.67; Ru -3.05 2.14 -1.61; Ru 3.05 2.14 -1.61; Ru 3.05 -2.15 -1.61; Ru -3.05 -2.15 -1.61"}}, "clean_surface": {"work_function_eV": {"rev-vdW-DF2": 4.91, "r²SCAN+rVV10": 4.83, "RPBE": 4.59}, "top_layer's_d_band_centre_from_the_Fermi_level_eV": {"rev-vdW-DF2": {"Ru": -0.86}}, "largest_Hirshfeld_moment_of_an_atom_muB": {"rev-vdW-DF2": 0.0, "r²SCAN+rVV10": 0.32, "RPBE": 0.0}}, "free_atom": {"moment_muB": {"rev-vdW-DF2": 2.0, "r²SCAN+rVV10": 2.0, "RPBE": 2.0}}, "notes_on_the_results": {"doubts": ["For the other site 1, the program warned in r²SCAN+rVV10 that a lower magnetic order may exist.", "For the lowest site, the program warned in r²SCAN+rVV10 that it couldn't confirm the electronic state as the lowest.", "The clean slab is magnetic in r²SCAN+rVV10 (up to 0.32 μB on an atom), but not in rev-vdW-DF2 and RPBE. That magnetism may be an error of the functional, which its values then carry."]}, "run_times": ["r²SCAN+rVV10 relaxation of a clean slab (64 atoms): 1,254 s on 16 vCPUs (AMD EPYC).", "rev-vdW-DF2 relaxation of a clean slab, 2 runs (64 atoms): 90 to 283 s each on 16 vCPUs (AMD EPYC).", "search for sites and paths on the learned potential PET-MAD-S v1.6.0 (65 atoms): 75 s on 8 vCPUs (Intel Xeon).", "rev-vdW-DF2 single points that steer the search in the DFT code, 2 runs (65 atoms): 10 to 14 s each on one H100.", "search for sites and paths on the learned potential PET-MAD-S v1.6.0, corrected to the DFT points so far, 2 runs (65 atoms): 124 to 154 s each on 8 vCPUs (Intel Xeon).", "rev-vdW-DF2 points that settle a minimum, and its search for lower states, in the DFT code, 2 runs (65 atoms): 32 to 38 s each on one H100.", "rev-vdW-DF2 points that settle a saddle, and its search for lower states, in the DFT code (65 atoms): 38 s on one H100.", "rev-vdW-DF2 single point of a clean slab, with the search for lower states, in the DFT code (64 atoms): 183 s on 16 vCPUs (AMD EPYC).", "rev-vdW-DF2 states of a free atom in the DFT code (1 atoms): 130 s on 8 vCPUs (AMD EPYC).", "rev-vdW-DF2 single points for the adatom's vibrations in the DFT code, 2 runs (65 atoms): 27 to 30 s each on one H100.", "r²SCAN+rVV10 single point of a clean slab, with the search for lower states, in the DFT code (64 atoms): 363 s on 16 vCPUs (AMD EPYC).", "r²SCAN+rVV10 states of a free atom in the DFT code (1 atoms): 236 s on 8 vCPUs (AMD EPYC).", "r²SCAN+rVV10 points that settle a minimum, and its search for lower states, in the DFT code, 2 runs (65 atoms): 31 to 63 s each on one H100.", "r²SCAN+rVV10 points that settle a saddle, and its search for lower states, in the DFT code (65 atoms): 44 s on one H100.", "RPBE relaxation of a clean slab, 2 runs (64 atoms): 79 to 199 s each on 16 vCPUs (AMD EPYC).", "RPBE single point of a clean slab, with the search for lower states, in the DFT code (64 atoms): 186 s on 16 vCPUs (AMD EPYC).", "RPBE states of a free atom in the DFT code (1 atoms): 31 s on 8 vCPUs (AMD EPYC).", "RPBE points that settle a minimum, and its search for lower states, in the DFT code, 2 runs (65 atoms): 23 to 24 s each on one H100.", "RPBE points that settle a saddle, and its search for lower states, in the DFT code (65 atoms): 31 s on one H100."]}